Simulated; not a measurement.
{"formula": "LiAlO2", "space_group": "P4_12_12", "property": "sound speeds, the Debye temperature, and rough estimates of the thermal conductivity", "method": {"name": "Christoffel's equation for sound, starting from the crystal as relaxed in r²SCAN", "program": "VASP 6.6.1", "run_in": "r²SCAN", "by_quantity": ["Debye temperature, longitudinal speed of sound, transverse speed of sound: r²SCAN, from the elastic constants"], "in_general": "The elastic constants, from strained cells in the ground state's own method, give the speeds and the Debye temperature. Cahill's model gives the conductivity of a glass, and Slack's formula a rough one for the crystal, with no scattering calculated and the anharmonicity guessed from Poisson's ratio. In our test on 51 measured crystals, with r²SCAN's elastic constants, Slack's was typically off by a factor of 2.6, either way. The ground state's own program gives the stresses. Our own scripts fit the elastic constants to them, and apply the published formulas."}, "structure": {"cell": {"a": 5.161, "c": 6.248}, "sites": [["Li", "4a", 0.1863, 0.1863, 0], ["Al", "4a", 0.8244, 0.8244, 0], ["O", "8b", 0.1643, 0.7919, 0.9783]], "relaxed_in": "r²SCAN", "starting_structure": "a measured one from the Crystallography Open Database"}, "values": {"longitudinal_sound_speed_of_a_polycrystal_in_km/s": 8.24, "shear_sound_speed_of_a_polycrystal_in_km/s": 4.6, "Debye_mean_of_the_sound_speeds_in_km/s": 5.1, "highest_sound_speed_in_any_direction_in_km/s": 8.62, "lowest_sound_speed_in_any_direction_in_km/s": 3.76, "acoustic_impedance_of_a_polycrystal_in_MRayl": 21.7, "Debye_temperature_from_the_elastic_constants_in_K": 695, "least_lattice_thermal_conductivity_at_300_K_by_Cahill's_model_in_W/(m_K)": 1.49, "lattice_thermal_conductivity_at_300_K_by_Slack's_formula_in_W/(m_K)": 7.6}, "notes_on_the_results": {"notes": ["Sound, from the elastic constants by VASP's r²SCAN: in a polycrystal 8.24 km/s lengthwise and 4.60 in shear, from a bulk modulus of 105 GPa, a shear modulus of 55.6 GPa and a density of 2.63 g/cm³. Its acoustic impedance is 21.7 MRayl.", "The three waves' speeds in km/s are 7.58, 5.05 and 4.97 along a; 8.48, 4.97 and 4.97 along c. Over all directions they range from 3.76 to 8.62.", "Debye temperature: 695 K, from a mean speed of 5.10 km/s, which is over the single crystal's directions and weights the slowest waves most.", "Cahill's model gives 1.49 W/(m K) at 300 K for the conductivity that its lattice would have as a glass, which is roughly the least that it could have.", "Slack's formula gives 7.6 W/(m K) at 300 K, for 16 atoms in the primitive cell and a Grüneisen parameter of 1.62, which is only guessed from Poisson's ratio, 0.27. No scattering of phonons was calculated."]}, "run_times": {"this_calculation": ["The learned potential PET-OMat, finite-difference Hessian to precondition DFT's relaxation, 5 runs (16 atoms): 9 to 12 s each on 4 vCPUs (Intel Xeon), summing to 54 s.", "VASP, r²SCAN relaxation in a fixed cell for the elastic constants, 5 runs (16 atoms, 108 k-points): from 89 s (2 steps) to 7.6 min (4 steps) on 16 vCPUs, summing to 22 min.", "Together these used 6.0 vCPU-hours."]}}